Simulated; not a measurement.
{"formula": "C8H7BrO", "space_group": "Cc", "property": "lattice thermal conductivity", "of": {"temperature_K": 300}, "method": {"name": "the phonons' Boltzmann equation with three-phonon, four-phonon and isotope scattering, and wave-like tunnelling between branches, on forces from r²SCAN+rVV10", "program": "The DFT code, phono3py 4.13 and FourPhonon 1.3, with our own scripts for the force constants", "known_error": "In our tests near 300 K, some in PBEsol, crystals that were too anharmonic for this method or had imaginary modes came out at 0.3 to 4 times the measured value."}, "notes": ["Wavevectors q are in the reciprocal axes of the conventional cell.", "The remaining notes are on the crystal's structure and ground state.", "In a crystal of molecules, the gap in r²SCAN+rVV10 was typically 35 to 45% narrower than by G₀W₀ in our tests."], "caution": "Some of these results are doubtful; see the notes after them.", "values": {"conductivity_W_per_m_K": null}, "structure": {"cell": {"a": 18.412, "b": 6.743, "c": 5.795, "beta": 95.91}, "sites": [["C", "4a", 0, 0.1784, 0], ["C", "4a", 0.0335, 0.3209, 0.5731], ["C", "4a", 0.0723, 0.1932, 0.9543], ["C", "4a", 0.0898, 0.2627, 0.7397], ["C", "4a", 0.1667, 0.2711, 0.6826], ["C", "4a", 0.226, 0.2254, 0.8719], ["C", "4a", 0.4452, 0.2629, 0.3315], ["C", "4a", 0.4611, 0.1904, 0.1175], ["H", "4a", 0.0476, 0.3758, 0.4079], ["H", "4a", 0.1147, 0.1517, 0.0891], ["H", "4a", 0.2263, 0.0659, 0.909], ["H", "4a", 0.2175, 0.3027, 1.0321], ["H", "4a", 0.2787, 0.2663, 0.8172], ["H", "4a", 0.4175, 0.1447, -0.0116], ["H", "4a", 0.4864, 0.3776, 0.6651], ["O", "4a", 0.1804, 0.3091, 0.4847], ["Br", "4a", 0.3468, 0.2813, 0.398]], "relaxed_in": "r²SCAN+rVV10", "starting_structure": "a measured one from the Crystallography Open Database"}, "ground_state": {"method": "r²SCAN+rVV10", "program": "dft", "energy_above_hull_meV_per_atom": 197, "magnetic_order": "none"}, "notes_on_the_results": {"notes": ["The conductivity isn't settled, since the calculation gives its phonons a mean width of 52.6% of their frequencies, counting none as over 100%, which is too wide for the method, whose limit is 8%. That width may be the method's error, since the crystal has stiff bonds, with phonons up to 3202 cm⁻¹, and where such bonds swing, as in a molecular ion, this method can overstate four-phonon scattering. Without four-phonon scattering, whose calculated rates are unsure once they are so high, the mean width would be 5.8%. The fitted force constants give no imaginary phonon.", "Much of the heat would pass by tunnelling between modes, which this method overestimates in a crystal of weakly bound layers, chains or molecules. The solution itself came to 3.48 W/(m K), as a mean over directions. That and the figures below may be far off, and count as no values. In our tests, crystals that were too anharmonic mostly came out at 0.4 to 0.9 times their measured conductivities, but CuI at 4 times. The force constants were fitted to the forces in 142 randomly displaced supercells, with Born charges found by perturbation theory with r²SCAN.", "By direction, the solution came to 3.18 W/(m K) along a, 3.13 along b and 4.24 along c, and its principal values are 2.87, 3.13 and 4.44. The lowest lies 21° from the normal to b and c. The lowest isn't settled, since much of it is tunnelling between modes, which this method overestimates across weakly bound layers or chains. The middle principal value, 3.13, may be too high, since 99% of it is tunnelling between modes, which this method overestimates across weakly bound chains or molecules.", "The heat capacity is 1.54 MJ/(m³ K). In displacements as large as classical thermal motion's, the cubic forces are 13% of the harmonic ones. The strongest bonds set that figure, which says little of a loosely held atom. Over all the modes, most of which carry little heat, the phonons' widths are on average 52.6% of their frequencies, and would be 5.8% without four-phonon scattering. Four-phonon collisions make 66% of the scattering of those that carry the heat.", "Half of the heat is carried by phonons below 26 cm⁻¹, and nine tenths below 105, in a spectrum that reaches 3202 and whose widest gap runs from 1690 to 3014. Half is carried by free paths of over 1.2 nm, in modes that hold 0.70% of the heat capacity. Half is carried by phonons that are faster than 1.4 km/s, and half by those that live longer than 0.88 ps. These medians follow whichever modes still carry the heat, so more scattering can raise them.", "By frequency, in steps of 50 cm⁻¹ from zero, the shares of the heat are 81, 9, 4, 1, 0 and 2%, with 3% above 300. By branch, counted from the lowest at each wavevector, the first 6 carry 37, 17, 22, 3, 2 and 3%, and the other 96 together 16%.", "These are the 8 modes with the largest shares of the heat on this mesh of 150 wavevectors, each with its number of equivalent wavevectors, its frequency, speed and lifetime, and their joint share: branch 1 at q = (1/3, 1/5, 0), ×4, 16 cm⁻¹, 1.6 km/s, 3.2 ps, 9.6%; branch 1 at q = (0, 1/5, 0), ×2, 9 cm⁻¹, 0.94 km/s, 12 ps, 8.0%; branch 3 at q = (1/3, 0, 0), ×2, 26 cm⁻¹, 4.0 km/s, 1.3 ps, 7.7%; branch 3 at q = (0, 1/5, 0), ×2, 28 cm⁻¹, 2.4 km/s, 1.2 ps, 5.4%; branch 3 at q = (1/3, 1/5, 0), ×4, 30 cm⁻¹, 2.1 km/s, 0.85 ps, 4.5%; branch 2 at q = (1/3, 0, 1/5), ×2, 20 cm⁻¹, 1.7 km/s, 1.4 ps, 2.8%; branch 1 at q = (0, 1/5, 1/5), ×4, 20 cm⁻¹, 1.9 km/s, 0.62 ps, 2.7%; branch 1 at q = (0, 0, 1/5), ×2, 15 cm⁻¹, 1.3 km/s, 1.4 ps, 2.3%. The modes nearest Γ also stand for the longer waves that the mesh misses, so their shares, and those of the lowest frequencies, depend on the mesh. The four-phonon rates are sampled at random, so the lifetime and share of a mode that is scattered mostly that way can be far off.", "It would be 7% higher without four-phonon scattering, the same with one isotope of each element, and the same by relaxation times. Tunnelling between modes gives 99% of it, or 3.4 W/(m K), which is left out of the shares of the heat above. In grains of 100 nm, whose walls scatter every phonon, it is 3.48 W/(m K), or 100% as much. That includes 3.4 W/(m K) of tunnelling, which was calculated again with the walls' scattering added to the modes' widths. Of the heat in those grains, tunnelling aside, half is carried below 26 cm⁻¹ and nine tenths below 110, and the lowest three branches carry 75%. Tunnelling isn't calculated again for the mean values without four-phonon scattering and with one isotope of each element, but is held at 3.4 W/(m K).", "By the fitted force constants, the lowest optical mode at Γ is 35 cm⁻¹, moving the atoms mostly along c, with 61% of its kinetic energy on Br, 23% on C and 11% on O; and the lowest mode of the waves that double the cell, at the zone-boundary point q = (1, 0, 0), is 19 cm⁻¹, moving the atoms mostly along b, with 64% of its kinetic energy on Br and 22% on C. Under 40 cm⁻¹ the fit can be off by tens of cm⁻¹, and can hide a weak instability. A mode can be low because its atoms are heavy, so these shares needn't show which atom is held most loosely.", "At 300 K its phonons are strongly damped. Heat then also shifts their frequencies, which is left out, and can change the value by a third or more. The widths and the four-phonon share may be too high, and the conductivity too low, since the crystal has stiff bonds, with phonons up to 3202 cm⁻¹, and where such bonds swing, as in a molecular ion, this method can overstate four-phonon scattering. Hydrogen's zero-point motion is large, and its effect on the force constants is left out. In our test, r²SCAN gave LiH 1.5 times its measured conductivity, and NaH 3 times a pressed pellet's.", "In its harmonic spectrum, by frozen waves, a mode at Γ or on the zone's boundary is too soft, beside the calculation's noise, to be sure of its frequency or that it's real.", "The remaining notes are on the crystal's structure and ground state.", "Its volume ends 6% smaller than in the measured structure from which it began. The calculation leaves out thermal and zero-point expansion."]}, "run_times": {"this_property": ["Drawing of randomly displaced supercells: 7 s on 4 vCPUs (AMD EPYC).", "r²SCAN+rVV10 single point, 146 runs: from 4 s (102 atoms, 4 k-points) to 46 s (170 atoms, 4 k-points) on 16 vCPUs, summing to 20 min.", "r²SCAN DFPT permittivity and Born charges with their ground state (34 atoms, 24 k-points, further k-points of its own for the field's response): 8 s on 16 vCPUs (AMD EPYC).", "phono3py and FourPhonon, phonon Boltzmann transport with three-phonon scattering and randomly sampled four-phonon processes, after a fit of force constants to given forces (34 atoms, 150 three-phonon q-points): 37 min on 32 vCPUs (AMD EPYC).", "Together these used 25 vCPU-hours."]}}